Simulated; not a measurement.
{"formula": "Hf2O(PO4)2", "space_group": "Cmce", "property": "vacancy", "of": {"defect": "O vacancy", "site": ["O", "8f", 0, 0.0639, 0.6229], "charge": 0}, "method": {"name": "r²SCAN supercell, relaxed in a fixed cell", "program": "dft", "known_error": "In 25 pure metals the vacancy's energy was 0.3 eV from the measured one on average and up to 1.1 eV off, and O's in twelve oxides 0.8 eV and up to 1.9; no alloy or metallic compound was checked, and of magnetic compounds only two oxides, whose O vacancies were 0.3 and 0.9 eV too high."}, "notes": ["It is in a supercell of 104 atoms that repeats every 10.9 Å.", "In the compound the chemical potential of O is at most its element's, and wherever it is lower, the vacancy costs less by as much.", "Only the neutral defect was calculated, though in a crystal with a gap a charged one may cost less.", "An element's sites are numbered in the order in which the structure lists them.", "The values leave out spin–orbit coupling.", "The remaining notes are on the crystal's structure and ground state.", "The gap in r²SCAN is typically 20 to 30% too narrow, by our tests."], "structure": {"cell": {"a": 6.61, "b": 8.661, "c": 11.864}, "sites": [["Hf", "8f", 0, 0.2059, 0.0621], ["P", "8f", 0, 0.1066, 0.3527], ["O", "4a", 0, 0, 0], ["O", "8f", 0, 0.0639, 0.6229], ["O", "8f", 0, 0.1383, 0.228], ["O", "16g", 0.1761, 0.1913, 0.415]], "relaxed_in": "r²SCAN", "starting_structure": "a calculated one from the Materials Cloud three-dimensional crystals database, as copied in the data set Massive Atomic Diversity"}, "values": {"formation_energy_with_its_atom_put_in_its_element_eV": 4.82, "the_same_with_no_atom_moved_eV": 5.39, "element_as": "O₂ molecules", "change_of_net_moment_muB": 0.0}, "ground_state": {"method": "r²SCAN", "program": "dft", "energy_above_hull_meV_per_atom": 5, "magnetic_order": "none"}, "notes_on_the_results": {"notes": ["Of the sites that DFT relaxed, the cheapest is O2.", "Relaxing moves the nearest atom, P, by 0.24 Å inwards.", "The crystal's gap in r²SCAN is 5.55 eV, and the vacancy leaves 2.0 electrons in it, about 1.0 eV above the valence band.", "A learned potential (PET-OMat) gave DFT its first guesses, and found no other low minimum by pushing the atoms around this vacancy. Also relaxed: O3, 0.16 eV higher (its largest move is P's 0.24 Å and its highest filled level lies about 0.9 eV above the valence band); O4, 0.49 eV higher (its largest move is P's 0.28 Å and its highest filled level lies about 1.1 eV above the valence band); O1, 2.69 eV higher (its largest move is Hf's 0.17 Å and its highest filled level lies about 3.6 eV above the valence band).", "The remaining notes are on the crystal's structure and ground state.", "The crystal lies 5 meV per atom above another structure of this formula, one from the Materials Project in space group C2/m."]}, "run_times": {"this_property": ["The learned potential PET-OMat, relaxations of a supercell with a vacancy (103 atoms, 4 defect positions): 3.2 min on 16 vCPUs (AMD EPYC).", "r²SCAN relaxation in a fixed cell, 5 runs (8 k-points): from 42 s (104 atoms, 6 steps) to 56 s (103 atoms, 8 steps) on 16 vCPUs (AMD EPYC), summing to 4.2 min.", "r²SCAN single point, 13 runs (103 atoms): from 20 s (8 k-points) to 72 s (8 k-points, spin-polarised) on 16 vCPUs (AMD EPYC), summing to 10 min.", "r²SCAN single point, 2 runs (26 atoms): 16 s (32 k-points) and 23 s (64 k-points) on 4 vCPUs (AMD EPYC).", "Together these used 4.7 vCPU-hours.", "Its runs, timed or not, include those on the perfect crystal, but not any shared ones behind its element's energy."]}}